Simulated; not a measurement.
{"formula": "La6Ge2SbSe3", "space_group": "C2/m", "property": "plasma frequency and Fermi velocity", "method": {"name": "r²SCAN+rVV10", "program": "The DFT code and BoltzTraP2 26.3.1", "known_error": "In our tests on 28 metals, its plasma frequencies missed the measured ones by 13% in the median and were mostly too high, most of all in the magnets Fe and FeSn, at 1.7 and 2.6 times the measured."}, "notes": ["BoltzTraP2 interpolated the bands from 457 irreducible k-points. The sums over the Fermi surface are at 300 K, without spin–orbit coupling. The plasma frequency is Drude's, unscreened. All electrons are taken to have one mean free path λ, which isn't calculated. Correlations that make electrons heavier are left out."], "structure": {"cell": {"a": 19.178, "b": 4.417, "c": 8.815, "beta": 102.71}, "sites": [["La", "4i", 0.1696, 0, 0.578], ["La", "4i", 0.1699, 0, 0.0948], ["La", "4i", 0.4959, 0, 0.7415], ["Ge", "4i", 0.3334, 0, 0.6666], ["Sb", "2a", 0, 0, 0], ["Se", "2c", 0, 0, 0.5], ["Se", "4i", 0.3352, 0, 0.1665]], "relaxed_in": "r²SCAN+rVV10", "starting_structure": "a calculated one from the Alexandria database"}, "values": {"plasma_frequency_eV": 2.61, "rms_fermi_velocity_1e5_m_per_s": 5.84, "resistivity_times_mean_free_path_1e-16_ohm_m2": 42.9, "lowest_plasma_frequency_eV": 2.32, "highest_plasma_frequency_eV": 2.81, "resistivity_times_mean_free_path_along_best_axis_1e-16_ohm_m2": 37.5, "resistivity_times_mean_free_path_along_worst_axis_1e-16_ohm_m2": 53.5}, "ground_state": {"method": "r²SCAN+rVV10", "program": "dft", "energy_above_hull_meV_per_atom": 17, "magnetic_order": "none"}, "notes_on_the_results": {"notes": ["The plasma frequency is 2.81 eV along b, 2.68 normal to the ab plane and 2.32 along a, with a root mean square of 2.61. On their own k-mesh, these sums have 0.23 states per eV and atom at the Fermi level.", "The resistivity times λ is 37.5 × 10⁻¹⁶ Ω m² along b, 40.7 at 5° from the normal to the ab plane and 53.5 at 5° from a, with a harmonic mean of 42.9."]}, "run_times": {"this_property": ["r²SCAN+rVV10 single point with band energies, 5 runs (12 atoms, 144 k-points): from 22 s (bands at 69 k-points) to 59 s (bands at 320 k-points) on 16 vCPUs (AMD EPYC), summing to 3.4 min.", "BoltzTraP2, band interpolation and Boltzmann transport, 3 runs (12 atoms, 4 bands): from 2 s (69 irreducible k-points) to 4 s (457 irreducible k-points) on 4 vCPUs (AMD EPYC), summing to 9 s.", "Together these used 55 vCPU-minutes."]}}